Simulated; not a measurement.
{"formula": "RhBiSb", "space_group": "P2_1/c", "property": "relaxed structure and formation energy", "method": {"name": "r²SCAN", "program": "dft", "known_error": "On compounds other than oxides and halides in our tests, it missed measured formation enthalpies by 0.06 eV per atom and volumes by 1.6% on average. Its competing phases and elements may have used any of our builds. Put on one zero, their energies agreed within 0.13 meV per atom in nine of ten, but about one magnetic run in fifty ended in another state."}, "notes": ["A learned potential took the relaxation's first steps, and DFT finished it. No distortion of lower symmetry was looked for, except any that an order of spins or orbitals brings, so the crystal may be unstable against one.", "The values with spin–orbit coupling rest on a further run, with no atom moved. All the others leave it out. In our tests on four compounds of Pb, formation energies lay 0.12 eV per atom below measured enthalpies on average without the coupling, and 0.03 below with it.", "The hull is built from a list of measured and predicted phases of these elements, in the same method. Most of those were relaxed by a learned potential and then loosely by DFT, which in a few left the potential's cell as it was.", "In our tests the cohesive energies of 22 transition metals missed by 0.4 eV per atom on average, and a compound carries its elements' errors in proportion.", "Without spin–orbit coupling, which lowers free atoms of Tl, Pb, Bi and Po, the cohesive energy is too high.", "The states at the Fermi level are averaged over about 0.1 eV.", "The formation energy is relative to fcc Rh, rhombohedral Bi and rhombohedral Sb.", "Our list of phases has no other structure of this formula, so none was compared."], "values": {"formation_energy_eV_per_atom": -0.373, "energy_above_hull_meV_per_atom": 0, "cohesive_energy_eV_per_atom": 3.8, "band_gap_eV": 0.0, "states_at_fermi_level_per_eV_per_atom": 0.09, "unenhanced_sommerfeld_coefficient_mJ_per_K2_per_mol_of_atoms": 0.22, "density_g_per_cm3": 10.21, "volume_Å3_per_atom": 23.51, "magnetic_order": "none", "formation_energy_with_spin_orbit_eV_per_atom": -0.34, "band_gap_with_spin_orbit_eV": 0.0, "states_at_fermi_level_with_spin_orbit_per_eV_per_atom": 0.07, "dimensions_of_bonding": 3, "is_polar": false, "nearest_neighbours_Å": {"Rh–Sb": 2.6, "Rh–Bi": 2.77}, "neighbours": {"Rh": "3 Sb (1 at 2.60 and 2 at 2.61 Å), 3 Bi (1 at 2.77 and 2 at 2.79 Å) and 1 Rh at 3.10 Å", "Bi": "3 Rh (1 at 2.77 and 2 at 2.79 Å) and 1 Sb at 2.97 Å", "Sb": "3 Rh (1 at 2.60 and 2 at 2.61 Å) and 1 Bi at 2.97 Å"}, "shortest_distances_of_other_pairs_Å": {"Sb–Sb": 3.74, "Bi–Bi": 3.75}, "lowest_mixture_of_other_formulas": [{"formula": "RhBi3", "space_group": "Im-3", "share_of_atoms": 0.444, "formation_energy_eV_per_atom": -0.176, "structure_is_by_analogy": true}, {"formula": "RhSb2", "space_group": "P2_1/c", "share_of_atoms": 0.333, "formation_energy_eV_per_atom": -0.505, "structure_is_from": "the Materials Project"}, {"formula": "RhSb", "space_group": "Pnma", "share_of_atoms": 0.222, "formation_energy_eV_per_atom": -0.524, "structure_is_from": "the Materials Project"}], "energy_above_that_mixture_meV_per_atom": -11}, "structure": {"cell": {"a": 6.809, "b": 6.727, "c": 6.867, "beta": 116.28}, "sites": [["Rh", "4e", 0.2188, 0.0071, 0.2106], ["Bi", "4e", 0.3497, 0.6383, 0.1307], ["Sb", "4e", 0.1527, 0.1404, 0.831]], "relaxed_in": "r²SCAN", "before_relaxation": {"source": "a calculated one, made by putting other elements into a structure from the Materials Project or the Crystallography Open Database and relaxing it with the learned potential PET-OMat", "space_group": "P2_1/c", "cell": {"a": 6.869, "b": 6.769, "c": 6.911, "beta": 116.21}, "sites": [["Rh", "4e", 0.2152, 0.0055, 0.2066], ["Bi", "4e", 0.3524, 0.6361, 0.1305], ["Sb", "4e", 0.1508, 0.1443, 0.83]]}}, "notes_on_the_results": {"notes": ["The relaxed crystal is itself among the listed phases, one built by analogy with a form of RhSbAs.", "No lower state came from starting with parallel spins.", "It has no gap, as the valence and conduction bands overlap, by at least 0.28 eV.", "With spin–orbit coupling it has no gap, as the valence and conduction bands overlap by at least 0.12 eV. Without it there is none, as they overlap by at least 0.28 eV. The two overlaps come from different k-points, so a change in them needn't all be the coupling's."]}, "run_times": {"relaxation_and_ground_state": ["The learned potential PET-MAD, first guess at the structure, which DFT may not use (12 atoms): 11 s on 4 vCPUs (AMD EPYC).", "r²SCAN single point, 5 runs (12 atoms): from 12 s (120 k-points, light settings) to 46 s (300 k-points) on 4 vCPUs, summing to 2.4 min.", "r²SCAN relaxation (12 atoms, 150 k-points, 6 steps): 43 s on 4 vCPUs (AMD EPYC).", "r²SCAN single point with band energies (12 atoms, 180 k-points, bands at 255 k-points): 18 s on 16 vCPUs (AMD EPYC).", "r²SCAN single point with band energies, 2 runs (12 atoms, 180 k-points): 31 s (bands at 45 k-points) and 39 s (bands at 38 k-points) on 4 vCPUs.", "r²SCAN single point with density of states (12 atoms, 72 k-points, 576-point k-mesh for the density of states): 25 s on 4 vCPUs (Intel Xeon Platinum 8488C).", "r²SCAN+SOC single point with density of states (12 atoms, 72 k-points, 576-point k-mesh for the density of states): 61 s on 16 vCPUs (AMD EPYC).", "r²SCAN+SOC single point with band energies (12 atoms, 72 k-points, bands at 15 k-points): 54 s on 4 vCPUs (AMD EPYC).", "Together these used 44 vCPU-minutes."]}}